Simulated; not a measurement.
{"material": "C49-TiSi₂ on InAlAs₂(110)", "family": "semiconductors under one contact", "design": {"semiconductor": "InAlAs2", "face": "(110)", "contact": "C49-TiSi2"}, "name": "C49-TiSi₂ on InAlAs₂(110)", "semiconductor": "InAlAs2", "semiconductor_face": "(110)", "contact": "C49-TiSi2", "contact_structure": "C49", "contact_space_group": "Cmcm", "spin": "none, so any magnetic order is left out", "terminating_element": null, "segregated_element": null, "method": "Periodic cells of alternating semiconductor and contact, each with two interfaces and its own orientation of the contact, which takes the strain. The learned potential PET-MAD chose each cell's endings and arrangement. Our DFT code then relaxed all but the semiconductor's middle in r²SCAN (PAW, 480 eV). A barrier joins r²SCAN's Fermi level to the bulk's HSE06 band edges through the electrostatic potential in that middle, with spin–orbit coupling in the valence edge. It and the interface energy are means of the cell's two interfaces. The interface energy is against the bulk semiconductor and the strained contact, whose strain energy is the learned potential's, at the chemical potentials given, which are in the middle of any range that is left free, and against the pure element for any added atoms. That with no reservoir has each cell at the potentials that favour it least, of those that the two crystals allow with the difference between the two mixed elements held as given. A relaxation has settled once its forces are under 0.12 eV/Å and the next step promises under 0.03 eV, or once they are under 0.35 eV/Å and two steps have gained under 0.03 eV.", "check_against_measurements": {"summary": "The calculated electron barriers were compared with 84 published values, for cleanly laid metals and a few silicides on 16 semiconductors, and their difference between two semiconductors under one contact was 0.42 eV off (root mean square), or 0.38 eV without two partly finished cases. Diamond, SiC, GaN and ZnO were then set aside, as their barriers had been 0.6 to 1.2 eV off in separate checks of changing the contact, and on the other eleven it was 0.30 eV off, against 0.58 eV for predicting none, with barriers that were 0.16 eV too low on average, and nearly 0.4 eV on ZnS, ZnTe and CdTe. The difference between two contacts on one III–V crystal was worse than predicting none, and so was that between two nitrides or other such compounds on Si or Ge. On Ge, counting a later comparison, six of the seven contacts that were calculated under 0.35 eV measure 0.49 to 0.60. The ordered alloys, InAs, GaSb, AlSb, AlP, BP, BAs, BeTe, CdSe, the polar faces of CdS, compound contacts on any of these but Si and Ge, hole barriers, interface energies and the effect of changing the face are unchecked.", "properties": {"electron barrier": {"bar": "missed, with an error in a change of 0.42 eV, against a bar of 0.40 and 1.50 for predicting no change, once two partly finished cases are counted", "least_change_taken_as_resolved": "0.45 eV"}}, "failed": {"a barrier's change between two contacts on one III–V crystal": "an error in a change of 0.22 eV, against a bar of 0.40 and 0.17 for predicting no change", "a barrier's change between two nitrides or other such compounds on Si or Ge": "an error in a change of 0.36 eV, against a bar of 0.40 and 0.26 for predicting no change"}}, "notes": ["arsenic's chemical potential is against its layers as r²SCAN relaxed them, which lie much further apart than in grey arsenic", "every interface is clean and at 0 K; the search lets the outer 3 to 4 Å of each crystal mix, which for a reactive metal can take up most or all of the contact, as that may be only 11 Å thick", "the search is short and can miss the lowest arrangement, and the barriers have no image lowering or band bending", "the k-mesh is shifted to leave out the zone's centre, so states at a band's very edge aren't sampled; a negative barrier means that the Fermi level lies in the band, and its size is rough", "VASP supplied the band edges' small steps from the k-mesh to the true extrema, and the spin–orbit shift", "the two mixed elements' chemical potentials differ as the energies of formation of InAs and AlAs do, or as nearly as the contact allows", "InAlAs₂ is an ordered crystal, which stands for the alloy with equal parts"], "caution": "Some of these results are doubtful; see the notes after them.", "electron_barrier_eV": 0.68, "hole_barrier_eV": 0.68, "hse06_band_gap_eV": 1.36, "interface_energy_J_per_m2": 0.55, "interface_energy_with_no_reservoir_J_per_m2": 1.4, "values_are": "means over the cells", "cells_without_a_result": 0, "barrier_standard_error_eV": 0.12, "barrier_standard_error_is": "from these cells' scatter", "chemical_potentials_against_the_elements_eV": {"In": -0.37, "Al": -0.85, "As": -0.37, "Ti": -0.83, "Si": -0.41}, "cells": [{"contact_face": "(010)", "contact_strains_percent": [2.3, -4.7], "area_angstrom2": 73.6, "formula": "Al15As39In16Si60Ti36", "electron_barrier_eV": 0.56, "hole_barrier_eV": 0.8, "interface_energy_J_per_m2": 0.5, "rough_electron_barriers_at_the_semiconductors_upper_and_lower_faces_from_the_field_in_its_middle_eV": [0.32, 0.8], "k_mesh": [4, 4, 1], "largest_force_eV_per_angstrom": 0.058, "relaxation_settled": true, "thickest_mixed_layer_angstrom": 0.0, "contact_atoms": 96, "contact_atoms_over_3.6_angstrom_from_the_semiconductors": 60, "structure_from_the_learned_potential": {"lattice_angstrom": [[4.156, 5.901, 0.0], [-8.311, 5.901, 0.0], [3.055, -0.209, 42.574]], "species": ["Si", "Si", "Si", "Si", "Si", "Si", "Si", "Si", "Si", "Si", "Si", "Si", "Ti", "Ti", "Ti", "Ti", "Ti", "Ti", "As", "As", "As", "As", "As", "As", "In", "As", "In", "In", "Al", "Al", "As", "As", "Al", "As", "As", "As", "As", "In", "In", "In", "Al", "As", "Al", "As", "Al", "As", "As", "As", "As", "In", "In", "In", "Al", "As", "Al", "As", "Al", "As", "As", "As", "As", "In", "In", "In", "Al", "As", "Al", "As", "Al", "As", "As", "As", "In", "As", "In", "In", "As", "Al", "Al", "Al", "As", "As", "In", "As", "As", "As", "As", "As", "Ti", "Ti", "Ti", "Ti", "Ti", "Ti", "Si", "Si", "Si", "Si", "Si", "Si", "Si", "Si", "Si", "Si", "Si", "Si", "Ti", "Ti", "Ti", "Ti", "Ti", "Ti", "Si", "Si", "Si", "Si", "Si", "Si", "Si", "Si", "Si", "Si", "Si", "Si", "Ti", "Ti", "Ti", "Ti", "Ti", "Ti", "Si", "Si", "Si", "Si", "Si", "Si", "Si", "Si", "Si", "Si", "Si", "Si", "Ti", "Ti", "Ti", "Ti", "Ti", "Ti", "Si", "Si", "Si", "Si", "Si", "Si", "Si", "Si", "Si", "Si", "Si", "Si", "Ti", "Ti", "Ti", "Ti", "Ti", "Ti"], "cartesian_positions_angstrom": [[1.797, 3.333, -14.276], [1.102, 8.248, -14.28], [-0.971, 5.307, -14.272], [-1.678, 10.22, -14.259], [3.874, 6.281, -14.258], [-3.754, 7.266, -14.247], [1.454, 5.795, -14.259], [-0.624, 2.841, -14.252], [-3.4, 4.81, -14.241], [-1.326, 7.758, -14.245], [-4.099, 9.728, -14.229], [-6.175, 6.772, -14.215], [-0.288, 9.212, -12.284], [0.462, 4.336, -12.276], [2.48, 7.248, -12.261], [-5.167, 8.267, -12.236], [-2.336, 6.294, -12.234], [-3.084, 11.196, -12.22], [-1.927, 3.823, -11.45], [-4.758, 5.725, -11.25], [-2.764, 8.729, -11.3], [0.722, 1.908, -11.23], [2.809, 4.781, -11.189], [0.074, 6.8, -11.208], [-2.916, 2.562, -9.339], [-4.595, 4.605, -9.048], [1.148, 3.68, -9.067], [-2.946, 9.541, -8.771], [0.066, 5.77, -7.33], [-3.96, 11.718, -7.319], [-6.224, 7.462, -7.43], [-2.012, 7.311, -7.387], [-4.126, 6.097, -7.165], [2.162, 7.138, -7.304], [-4.156, 4.554, -5.194], [-4.156, 10.455, -5.194], [0.0, 4.554, -5.194], [-2.078, 8.852, -5.194], [2.078, 2.951, -5.194], [-2.078, 2.951, -5.194], [-4.156, 5.901, -3.117], [-2.078, 7.249, -3.117], [4.156, 5.901, -3.117], [-6.233, 7.249, -3.117], [0.0, 5.901, -3.117], [2.078, 7.249, -3.117], [-4.156, 4.554, -1.039], [-4.156, 10.455, -1.039], [0.0, 4.554, -1.039], [-2.078, 8.852, -1.039], [2.078, 2.951, -1.039], [-2.078, 2.951, -1.039], [-4.156, 5.901, 1.039], [-2.078, 7.249, 1.039], [4.156, 5.901, 1.039], [-6.233, 7.249, 1.039], [0.0, 5.901, 1.039], [2.078, 7.249, 1.039], [-4.156, 4.554, 3.117], [-4.156, 10.455, 3.117], [0.0, 4.554, 3.117], [-2.078, 8.852, 3.117], [-6.233, 8.852, 3.117], [-2.078, 2.951, 3.117], [-4.156, 5.901, 5.194], [-2.078, 7.249, 5.194], [4.156, 5.901, 5.194], [-6.233, 7.249, 5.194], [0.0, 5.901, 5.194], [2.078, 7.249, 5.194], [-4.245, 10.325, 7.198], [-4.128, 4.53, 7.238], [-1.968, 3.057, 7.155], [0.067, 4.673, 7.356], [-2.084, 8.882, 7.257], [-6.339, 8.758, 7.364], [2.294, 7.386, 9.215], [-4.134, 5.828, 9.311], [-4.303, 11.471, 9.337], [0.123, 6.194, 9.35], [-6.365, 6.927, 9.342], [-2.099, 7.302, 9.373], [-1.389, 3.123, 11.27], [-4.766, 10.084, 11.453], [-4.077, 4.97, 11.595], [-6.958, 7.195, 11.737], [-2.123, 8.045, 11.738], [0.628, 6.027, 11.76], [-2.422, 10.535, 12.657], [-4.503, 7.556, 12.661], [3.089, 6.446, 12.679], [1.159, 3.711, 12.686], [0.241, 8.461, 12.724], [-1.744, 5.63, 12.721], [0.0, 2.143, 14.598], [-2.775, 4.09, 14.631], [-3.462, 9.031, 14.639], [-5.536, 6.078, 14.637], [1.734, 7.545, 14.652], [2.094, 5.088, 14.674], [-0.345, 4.588, 14.666], [-3.801, 11.484, 14.672], [-5.874, 8.543, 14.674], [-0.708, 7.05, 14.686], [-1.051, 9.517, 14.682], [-3.127, 6.567, 14.685], [-1.386, 3.112, 16.658], [-6.928, 7.057, 16.657], [-4.161, 5.086, 16.672], [0.69, 6.065, 16.685], [-4.841, 10.0, 16.686], [-2.091, 8.044, 16.684], [0.342, 8.528, 17.247], [3.117, 6.561, 17.246], [-2.425, 10.503, 17.263], [-1.738, 5.574, 17.249], [1.037, 3.608, 17.25], [-4.509, 7.543, 17.259], [1.73, 7.545, 18.89], [-3.814, 11.483, 18.901], [-1.038, 9.511, 18.898], [-0.349, 4.593, 18.892], [-5.891, 8.53, 18.901], [-3.118, 6.56, 18.897], [-0.694, 7.052, 19.503], [2.074, 5.087, 19.504], [-3.466, 9.021, 19.505], [-2.772, 4.102, 19.502], [-0.003, 2.136, 19.503], [-5.544, 6.07, 19.504], [0.347, 8.531, 21.486], [3.116, 6.564, 21.487], [-2.424, 10.498, 21.487], [-1.731, 5.58, 21.486], [1.039, 3.614, 21.487], [-4.502, 7.548, 21.487], [0.693, 6.073, 21.5], [-4.848, 10.008, 21.501], [-2.077, 8.04, 21.5], [-1.385, 3.122, 21.501], [-6.926, 7.057, 21.502], [-4.155, 5.089, 21.501], [1.729, 7.546, 23.484], [-3.811, 11.48, 23.484], [-1.04, 9.512, 23.483], [-0.348, 4.595, 23.485], [-5.889, 8.528, 23.485], [-3.118, 6.561, 23.484], [-0.697, 7.055, 24.091], [2.076, 5.086, 24.095], [-3.465, 9.02, 24.094], [-2.772, 4.103, 24.094], [-0.004, 2.138, 24.098], [-5.542, 6.07, 24.095], [0.687, 6.072, 25.733], [-4.847, 10.003, 25.738], [-2.079, 8.037, 25.738], [-1.389, 3.122, 25.742], [-6.926, 7.055, 25.738], [-4.155, 5.085, 25.738], [-1.736, 5.582, 26.322], [1.038, 3.615, 26.316], [-4.5, 7.54, 26.314], [0.339, 8.53, 26.319], [3.111, 6.563, 26.304], [-2.421, 10.496, 26.308]]}, "structure_relaxed_in_r2scan": {"lattice_angstrom": [[4.156, 5.901, 0.0], [-8.311, 5.901, 0.0], [3.05, -0.212, 42.597]], "species": ["Si", "Si", "Si", "Si", "Si", "Si", "Si", "Si", "Si", "Si", "Si", "Si", "Ti", "Ti", "Ti", "Ti", "Ti", "Ti", "As", "As", "As", "As", "As", "As", "In", "As", "In", "In", "Al", "Al", "As", "As", "Al", "As", "As", "As", "As", "In", "In", "In", "Al", "As", "Al", "As", "Al", "As", "As", "As", "As", "In", "In", "In", "Al", "As", "Al", "As", "Al", "As", "As", "As", "As", "In", "In", "In", "Al", "As", "Al", "As", "Al", "As", "As", "As", "In", "As", "In", "In", "As", "Al", "Al", "Al", "As", "As", "In", "As", "As", "As", "As", "As", "Ti", "Ti", "Ti", "Ti", "Ti", "Ti", "Si", "Si", "Si", "Si", "Si", "Si", "Si", "Si", "Si", "Si", "Si", "Si", "Ti", "Ti", "Ti", "Ti", "Ti", "Ti", "Si", "Si", "Si", "Si", "Si", "Si", "Si", "Si", "Si", "Si", "Si", "Si", "Ti", "Ti", "Ti", "Ti", "Ti", "Ti", "Si", "Si", "Si", "Si", "Si", "Si", "Si", "Si", "Si", "Si", "Si", "Si", "Ti", "Ti", "Ti", "Ti", "Ti", "Ti", "Si", "Si", "Si", "Si", "Si", "Si", "Si", "Si", "Si", "Si", "Si", "Si", "Ti", "Ti", "Ti", "Ti", "Ti", "Ti"], "cartesian_positions_angstrom": [[1.797, 3.331, -14.271], [1.105, 8.243, -14.284], [-0.969, 5.309, -14.267], [-1.677, 10.225, -14.266], [3.876, 6.28, -14.257], [-3.748, 7.259, -14.244], [1.457, 5.794, -14.241], [-0.622, 2.84, -14.253], [-3.401, 4.807, -14.24], [-1.322, 7.758, -14.238], [-4.096, 9.724, -14.228], [-6.175, 6.773, -14.209], [-0.291, 9.219, -12.289], [0.447, 4.333, -12.28], [2.49, 7.261, -12.263], [-5.151, 8.263, -12.219], [-2.338, 6.295, -12.217], [-3.084, 11.201, -12.206], [-1.938, 3.821, -11.436], [-4.757, 5.701, -11.256], [-2.76, 8.754, -11.313], [0.742, 1.919, -11.236], [2.793, 4.775, -11.226], [0.09, 6.811, -11.246], [-2.928, 2.571, -9.346], [-4.597, 4.621, -9.04], [1.092, 3.656, -9.067], [-2.961, 9.559, -8.771], [0.069, 5.783, -7.334], [-3.951, 11.719, -7.327], [-6.22, 7.477, -7.428], [-2.01, 7.322, -7.39], [-4.128, 6.116, -7.167], [2.163, 7.143, -7.306], [-4.156, 4.554, -5.194], [-4.156, 10.455, -5.194], [0.0, 4.554, -5.194], [-2.078, 8.852, -5.194], [2.078, 2.951, -5.194], [-2.078, 2.951, -5.194], [-4.156, 5.901, -3.117], [-2.078, 7.249, -3.117], [4.156, 5.901, -3.117], [-6.233, 7.249, -3.117], [0.0, 5.901, -3.117], [2.078, 7.249, -3.117], [-4.156, 4.554, -1.039], [-4.156, 10.455, -1.039], [0.0, 4.554, -1.039], [-2.078, 8.852, -1.039], [2.078, 2.951, -1.039], [-2.078, 2.951, -1.039], [-4.156, 5.901, 1.039], [-2.078, 7.249, 1.039], [4.156, 5.901, 1.039], [-6.233, 7.249, 1.039], [0.0, 5.901, 1.039], [2.078, 7.249, 1.039], [-4.156, 4.554, 3.117], [-4.156, 10.455, 3.117], [0.0, 4.554, 3.117], [-2.078, 8.852, 3.117], [-6.233, 8.852, 3.117], [-2.078, 2.951, 3.117], [-4.156, 5.901, 5.194], [-2.078, 7.249, 5.194], [4.156, 5.901, 5.194], [-6.233, 7.249, 5.194], [0.0, 5.901, 5.194], [2.078, 7.249, 5.194], [-4.232, 10.321, 7.181], [-4.122, 4.53, 7.232], [-1.958, 3.056, 7.154], [0.076, 4.674, 7.347], [-2.074, 8.878, 7.262], [-6.329, 8.758, 7.362], [2.306, 7.399, 9.207], [-4.122, 5.82, 9.316], [-4.308, 11.474, 9.325], [0.155, 6.193, 9.346], [-6.362, 6.925, 9.349], [-2.091, 7.291, 9.374], [-1.421, 3.103, 11.312], [-4.756, 10.102, 11.424], [-4.043, 4.959, 11.599], [-6.95, 7.191, 11.741], [-2.135, 8.029, 11.744], [0.62, 6.049, 11.761], [-2.417, 10.52, 12.642], [-4.498, 7.561, 12.651], [3.057, 6.462, 12.682], [1.15, 3.718, 12.646], [0.227, 8.438, 12.729], [-1.732, 5.631, 12.722], [-0.01, 2.14, 14.608], [-2.783, 4.082, 14.638], [-3.465, 9.032, 14.639], [-5.541, 6.074, 14.645], [1.723, 7.54, 14.674], [2.085, 5.085, 14.673], [-0.346, 4.587, 14.678], [-3.807, 11.483, 14.673], [-5.88, 8.539, 14.668], [-0.712, 7.044, 14.698], [-1.053, 9.516, 14.689], [-3.135, 6.559, 14.696], [-1.383, 3.116, 16.676], [-6.928, 7.058, 16.67], [-4.165, 5.091, 16.69], [0.692, 6.063, 16.709], [-4.848, 10.001, 16.698], [-2.094, 8.042, 16.706], [0.341, 8.528, 17.258], [3.118, 6.563, 17.255], [-2.428, 10.502, 17.265], [-1.737, 5.576, 17.257], [1.037, 3.608, 17.263], [-4.511, 7.545, 17.259], [1.729, 7.543, 18.887], [-3.814, 11.482, 18.893], [-1.042, 9.513, 18.892], [-0.349, 4.596, 18.89], [-5.89, 8.529, 18.895], [-3.121, 6.563, 18.89], [-0.696, 7.054, 19.488], [2.075, 5.087, 19.49], [-3.466, 9.022, 19.494], [-2.772, 4.102, 19.488], [-0.003, 2.137, 19.49], [-5.544, 6.071, 19.493], [0.344, 8.529, 21.482], [3.115, 6.563, 21.484], [-2.427, 10.497, 21.485], [-1.734, 5.579, 21.482], [1.035, 3.611, 21.484], [-4.504, 7.546, 21.485], [0.69, 6.071, 21.506], [-4.85, 10.004, 21.506], [-2.081, 8.039, 21.506], [-1.388, 3.12, 21.51], [-6.929, 7.054, 21.51], [-4.158, 5.086, 21.508], [1.728, 7.547, 23.494], [-3.811, 11.48, 23.496], [-1.04, 9.512, 23.494], [-0.349, 4.596, 23.495], [-5.89, 8.53, 23.497], [-3.119, 6.562, 23.495], [-0.698, 7.056, 24.104], [2.077, 5.086, 24.107], [-3.464, 9.02, 24.106], [-2.771, 4.102, 24.107], [-0.004, 2.138, 24.111], [-5.543, 6.07, 24.104], [0.687, 6.073, 25.736], [-4.848, 10.002, 25.742], [-2.079, 8.038, 25.745], [-1.389, 3.122, 25.749], [-6.926, 7.056, 25.738], [-4.158, 5.085, 25.737], [-1.737, 5.583, 26.314], [1.038, 3.617, 26.304], [-4.501, 7.539, 26.307], [0.34, 8.53, 26.313], [3.112, 6.56, 26.295], [-2.42, 10.496, 26.305]]}}, {"contact_face": "(010)", "contact_strains_percent": [1.2, -3.7], "area_angstrom2": 73.6, "formula": "Al15As38In16Si60Ti36", "electron_barrier_eV": 0.8, "hole_barrier_eV": 0.56, "interface_energy_J_per_m2": 0.6, "k_mesh": [4, 4, 1], "largest_force_eV_per_angstrom": 0.041, "relaxation_settled": true, "thickest_mixed_layer_angstrom": 0.0, "contact_atoms": 96, "contact_atoms_over_3.6_angstrom_from_the_semiconductors": 61, "structure_from_the_learned_potential": {"lattice_angstrom": [[4.156, 5.901, 0.0], [-8.311, 5.901, 0.0], [-5.379, 0.827, 42.347]], "species": ["Si", "Si", "Si", "Si", "Si", "Si", "Si", "Si", "Si", "Si", "Si", "Si", "Ti", "Ti", "Ti", "Ti", "Ti", "Ti", "As", "As", "As", "As", "As", "As", "In", "As", "In", "In", "Al", "Al", "As", "Al", "As", "As", "As", "As", "As", "In", "In", "In", "Al", "As", "Al", "As", "Al", "As", "As", "As", "As", "In", "In", "In", "Al", "As", "Al", "As", "Al", "As", "As", "As", "As", "In", "In", "In", "Al", "As", "Al", "As", "Al", "As", "As", "As", "As", "In", "In", "In", "As", "Al", "Al", "As", "Al", "As", "As", "In", "As", "As", "As", "Ti", "Ti", "Ti", "Ti", "Ti", "Ti", "Si", "Si", "Si", "Si", "Si", "Si", "Si", "Si", "Si", "Si", "Si", "Si", "Ti", "Ti", "Ti", "Ti", "Ti", "Ti", "Si", "Si", "Si", "Si", "Si", "Si", "Si", "Si", "Si", "Si", "Si", "Si", "Ti", "Ti", "Ti", "Ti", "Ti", "Ti", "Si", "Si", "Si", "Si", "Si", "Si", "Si", "Si", "Si", "Si", "Si", "Si", "Ti", "Ti", "Ti", "Ti", "Ti", "Ti", "Si", "Si", "Si", "Si", "Si", "Si", "Si", "Si", "Si", "Si", "Si", "Si", "Ti", "Ti", "Ti", "Ti", "Ti", "Ti"], "cartesian_positions_angstrom": [[3.225, 5.08, -14.282], [-2.316, 9.011, -14.274], [1.143, 2.123, -14.261], [0.452, 7.045, -14.239], [-1.627, 4.095, -14.234], [-4.394, 6.056, -14.238], [-6.815, 5.57, -14.237], [-4.741, 8.515, -14.231], [-1.28, 1.637, -14.216], [0.8, 4.586, -14.214], [-4.051, 3.606, -14.206], [-1.97, 6.551, -14.194], [-3.677, 10.012, -12.29], [1.885, 6.074, -12.232], [-0.249, 3.079, -12.219], [-0.955, 8.052, -12.225], [-5.8, 7.012, -12.222], [-3.02, 5.077, -12.194], [-6.078, 9.478, -11.454], [-0.539, 5.553, -11.224], [0.107, 0.639, -11.287], [-2.714, 2.625, -11.257], [-5.463, 4.559, -11.214], [-3.378, 7.58, -11.236], [-2.78, 9.419, -9.103], [-0.208, 4.496, -9.03], [-5.935, 9.443, -8.82], [-2.792, 3.649, -8.762], [-4.194, 11.687, -7.37], [-4.035, 5.818, -7.315], [-6.185, 7.152, -7.412], [-0.014, 6.08, -7.186], [-2.102, 7.416, -7.384], [2.086, 7.317, -7.359], [-4.156, 4.554, -5.194], [-4.156, 10.455, -5.194], [0.0, 4.554, -5.194], [-2.078, 8.852, -5.194], [2.078, 2.951, -5.194], [-2.078, 2.951, -5.194], [-4.156, 5.901, -3.117], [-2.078, 7.249, -3.117], [4.156, 5.901, -3.117], [-6.233, 7.249, -3.117], [0.0, 5.901, -3.117], [2.078, 7.249, -3.117], [-4.156, 4.554, -1.039], [-4.156, 10.455, -1.039], [0.0, 4.554, -1.039], [-2.078, 8.852, -1.039], [2.078, 2.951, -1.039], [-2.078, 2.951, -1.039], [-4.156, 5.901, 1.039], [-2.078, 7.249, 1.039], [4.156, 5.901, 1.039], [-6.233, 7.249, 1.039], [0.0, 5.901, 1.039], [2.078, 7.249, 1.039], [-4.156, 4.554, 3.117], [-4.156, 10.455, 3.117], [0.0, 4.554, 3.117], [-2.078, 8.852, 3.117], [-6.233, 8.852, 3.117], [-2.078, 2.951, 3.117], [-4.156, 5.901, 5.194], [-2.078, 7.249, 5.194], [4.156, 5.901, 5.194], [-6.233, 7.249, 5.194], [0.0, 5.901, 5.194], [2.078, 7.249, 5.194], [-0.052, 4.55, 7.215], [-3.922, 10.326, 7.286], [-4.279, 4.588, 7.309], [-2.165, 3.091, 7.148], [-6.154, 8.991, 7.188], [-1.865, 8.405, 7.639], [1.83, 7.122, 8.915], [-0.474, 6.206, 8.996], [4.003, 6.015, 9.116], [-6.406, 7.415, 9.293], [-4.657, 5.631, 9.523], [-1.324, 9.827, 11.243], [-0.788, 5.01, 11.245], [1.286, 7.99, 11.253], [-3.529, 6.914, 11.352], [-6.273, 8.731, 11.433], [-4.307, 11.745, 11.548], [-3.864, 9.317, 12.388], [1.6, 5.28, 12.42], [-5.965, 6.345, 12.442], [-1.224, 7.344, 12.433], [-0.319, 2.511, 12.44], [-3.176, 4.604, 12.446], [2.686, 6.883, 14.345], [-0.075, 8.861, 14.359], [0.269, 6.4, 14.384], [-1.806, 3.452, 14.39], [-2.848, 10.804, 14.399], [-4.925, 7.86, 14.404], [0.618, 3.926, 14.402], [-2.153, 5.917, 14.422], [-5.276, 10.309, 14.417], [-2.504, 8.365, 14.433], [-7.348, 7.368, 14.443], [-4.576, 5.413, 14.458], [-6.305, 8.846, 16.432], [-4.242, 11.795, 16.409], [-0.769, 4.914, 16.428], [1.31, 7.867, 16.394], [-3.544, 6.892, 16.442], [-1.462, 9.828, 16.427], [1.648, 5.409, 17.05], [-0.427, 2.455, 17.05], [-1.112, 7.372, 17.054], [-3.194, 4.423, 17.055], [-3.89, 9.345, 17.071], [-5.972, 6.388, 17.067], [0.611, 3.933, 18.618], [2.688, 6.885, 18.612], [-2.154, 5.898, 18.62], [-0.074, 8.847, 18.617], [-4.929, 7.866, 18.628], [-2.852, 10.818, 18.63], [0.269, 6.391, 19.275], [-1.81, 3.439, 19.274], [-2.5, 8.358, 19.274], [-4.58, 5.405, 19.273], [-5.276, 10.328, 19.274], [-7.356, 7.375, 19.273], [-0.77, 4.917, 21.243], [1.308, 7.868, 21.243], [-3.54, 6.884, 21.241], [-1.462, 9.835, 21.241], [-6.311, 8.852, 21.241], [-4.233, 11.803, 21.241], [1.655, 5.411, 21.285], [-0.423, 2.46, 21.284], [-1.115, 7.377, 21.285], [-3.193, 4.427, 21.285], [-3.886, 9.345, 21.282], [-5.964, 6.394, 21.282], [0.615, 3.932, 23.253], [2.694, 6.884, 23.253], [-2.156, 5.901, 23.254], [-0.079, 8.852, 23.254], [-4.927, 7.868, 23.25], [-2.849, 10.819, 23.25], [0.266, 6.391, 23.908], [-1.81, 3.442, 23.909], [-2.507, 8.362, 23.907], [-4.584, 5.411, 23.909], [-5.273, 10.325, 23.908], [-7.35, 7.375, 23.906], [-0.77, 4.915, 25.475], [1.306, 7.868, 25.469], [-3.546, 6.888, 25.469], [-1.472, 9.84, 25.471], [-6.313, 8.851, 25.47], [-4.229, 11.799, 25.468], [-1.12, 7.383, 26.1], [-3.202, 4.424, 26.1], [-3.894, 9.346, 26.11], [-5.967, 6.394, 26.115], [1.662, 5.411, 26.095], [-0.425, 2.447, 26.106]]}, "structure_relaxed_in_r2scan": {"lattice_angstrom": [[4.156, 5.901, 0.0], [-8.311, 5.901, 0.0], [-5.387, 0.753, 42.375]], "species": ["Si", "Si", "Si", "Si", "Si", "Si", "Si", "Si", "Si", "Si", "Si", "Si", "Ti", "Ti", "Ti", "Ti", "Ti", "Ti", "As", "As", "As", "As", "As", "As", "In", "As", "In", "In", "Al", "Al", "As", "Al", "As", "As", "As", "As", "As", "In", "In", "In", "Al", "As", "Al", "As", "Al", "As", "As", "As", "As", "In", "In", "In", "Al", "As", "Al", "As", "Al", "As", "As", "As", "As", "In", "In", "In", "Al", "As", "Al", "As", "Al", "As", "As", "As", "As", "In", "In", "In", "As", "Al", "Al", "As", "Al", "As", "As", "In", "As", "As", "As", "Ti", "Ti", "Ti", "Ti", "Ti", "Ti", "Si", "Si", "Si", "Si", "Si", "Si", "Si", "Si", "Si", "Si", "Si", "Si", "Ti", "Ti", "Ti", "Ti", "Ti", "Ti", "Si", "Si", "Si", "Si", "Si", "Si", "Si", "Si", "Si", "Si", "Si", "Si", "Ti", "Ti", "Ti", "Ti", "Ti", "Ti", "Si", "Si", "Si", "Si", "Si", "Si", "Si", "Si", "Si", "Si", "Si", "Si", "Ti", "Ti", "Ti", "Ti", "Ti", "Ti", "Si", "Si", "Si", "Si", "Si", "Si", "Si", "Si", "Si", "Si", "Si", "Si", "Ti", "Ti", "Ti", "Ti", "Ti", "Ti"], "cartesian_positions_angstrom": [[3.236, 5.162, -14.266], [-2.31, 9.086, -14.267], [1.153, 2.196, -14.281], [0.454, 7.112, -14.24], [-1.63, 4.18, -14.262], [-4.389, 6.131, -14.253], [-6.807, 5.646, -14.248], [-4.729, 8.593, -14.258], [-1.274, 1.712, -14.246], [0.802, 4.662, -14.25], [-4.048, 3.676, -14.23], [-1.972, 6.627, -14.215], [-3.66, 10.093, -12.274], [1.866, 6.16, -12.216], [-0.244, 3.18, -12.284], [-0.948, 8.12, -12.212], [-5.771, 7.108, -12.257], [-3.035, 5.156, -12.2], [-6.047, 9.586, -11.455], [-0.552, 5.582, -11.268], [0.132, 0.78, -11.246], [-2.712, 2.717, -11.306], [-5.47, 4.639, -11.217], [-3.372, 7.678, -11.238], [-3.041, 9.514, -9.073], [-0.401, 4.562, -9.036], [-7.056, 8.405, -9.348], [-2.934, 3.624, -8.781], [-4.071, 11.668, -7.333], [-3.924, 5.792, -7.335], [-6.124, 7.113, -7.3], [0.05, 6.09, -7.176], [-2.043, 7.455, -7.43], [2.163, 7.303, -7.386], [-4.156, 4.554, -5.194], [-4.156, 10.455, -5.194], [0.0, 4.554, -5.194], [-2.078, 8.852, -5.194], [2.078, 2.951, -5.194], [-2.078, 2.951, -5.194], [-4.156, 5.901, -3.117], [-2.078, 7.249, -3.117], [4.156, 5.901, -3.117], [-6.233, 7.249, -3.117], [0.0, 5.901, -3.117], [2.078, 7.249, -3.117], [-4.156, 4.554, -1.039], [-4.156, 10.455, -1.039], [0.0, 4.554, -1.039], [-2.078, 8.852, -1.039], [2.078, 2.951, -1.039], [-2.078, 2.951, -1.039], [-4.156, 5.901, 1.039], [-2.078, 7.249, 1.039], [4.156, 5.901, 1.039], [-6.233, 7.249, 1.039], [0.0, 5.901, 1.039], [2.078, 7.249, 1.039], [-4.156, 4.554, 3.117], [-4.156, 10.455, 3.117], [0.0, 4.554, 3.117], [-2.078, 8.852, 3.117], [-6.233, 8.852, 3.117], [-2.078, 2.951, 3.117], [-4.156, 5.901, 5.194], [-2.078, 7.249, 5.194], [4.156, 5.901, 5.194], [-6.233, 7.249, 5.194], [0.0, 5.901, 5.194], [2.078, 7.249, 5.194], [-0.03, 4.504, 7.182], [-3.894, 10.333, 7.286], [-4.278, 4.604, 7.334], [-2.173, 3.087, 7.141], [-6.115, 8.988, 7.178], [-1.838, 8.371, 7.662], [1.813, 7.096, 8.892], [-0.464, 6.146, 8.952], [4.004, 6.036, 9.122], [-6.4, 7.432, 9.296], [-4.645, 5.63, 9.56], [-1.274, 9.806, 11.256], [-0.758, 5.07, 11.246], [1.286, 8.058, 11.213], [-3.547, 6.933, 11.372], [-6.293, 8.73, 11.45], [-4.3, 11.765, 11.56], [-3.896, 9.325, 12.397], [1.602, 5.302, 12.422], [-5.97, 6.38, 12.458], [-1.223, 7.356, 12.453], [-0.336, 2.513, 12.457], [-3.156, 4.636, 12.461], [2.68, 6.897, 14.39], [-0.077, 8.875, 14.398], [0.265, 6.407, 14.413], [-1.805, 3.465, 14.412], [-2.849, 10.817, 14.422], [-4.931, 7.872, 14.423], [0.613, 3.938, 14.418], [-2.154, 5.932, 14.454], [-5.28, 10.324, 14.431], [-2.506, 8.381, 14.44], [-7.356, 7.378, 14.461], [-4.577, 5.424, 14.467], [-6.313, 8.863, 16.458], [-4.242, 11.807, 16.439], [-0.771, 4.927, 16.465], [1.308, 7.879, 16.422], [-3.546, 6.9, 16.474], [-1.469, 9.846, 16.454], [1.648, 5.421, 17.081], [-0.429, 2.467, 17.076], [-1.115, 7.385, 17.078], [-3.195, 4.436, 17.08], [-3.893, 9.354, 17.094], [-5.972, 6.403, 17.09], [0.61, 3.943, 18.634], [2.689, 6.894, 18.625], [-2.156, 5.909, 18.634], [-0.078, 8.859, 18.625], [-4.931, 7.877, 18.642], [-2.852, 10.828, 18.635], [0.267, 6.402, 19.279], [-1.813, 3.448, 19.281], [-2.503, 8.368, 19.281], [-4.582, 5.416, 19.278], [-5.277, 10.338, 19.28], [-7.356, 7.384, 19.278], [-0.773, 4.924, 21.263], [1.305, 7.876, 21.261], [-3.544, 6.892, 21.259], [-1.466, 9.842, 21.258], [-6.314, 8.859, 21.258], [-4.236, 11.81, 21.258], [1.65, 5.417, 21.285], [-0.426, 2.466, 21.285], [-1.119, 7.383, 21.285], [-3.197, 4.432, 21.286], [-3.89, 9.351, 21.284], [-5.968, 6.4, 21.284], [0.613, 3.94, 23.264], [2.69, 6.891, 23.263], [-2.158, 5.909, 23.265], [-0.082, 8.858, 23.265], [-4.93, 7.874, 23.261], [-2.851, 10.827, 23.261], [0.268, 6.397, 23.917], [-1.812, 3.449, 23.918], [-2.508, 8.37, 23.915], [-4.584, 5.416, 23.917], [-5.273, 10.331, 23.913], [-7.352, 7.384, 23.917], [-0.77, 4.922, 25.471], [1.306, 7.875, 25.468], [-3.547, 6.894, 25.466], [-1.47, 9.845, 25.472], [-6.313, 8.859, 25.469], [-4.235, 11.805, 25.464], [-1.121, 7.382, 26.09], [-3.197, 4.436, 26.098], [-3.895, 9.35, 26.104], [-5.97, 6.405, 26.108], [1.657, 5.415, 26.098], [-0.424, 2.458, 26.101]]}}], "notes_on_the_results": {"notes": ["in cells 1 and 2 the two interfaces together are rich in the semiconductor's anions, as the search could choose among a face's endings and add atoms; a real contact with fewer to draw on could have another barrier", "the search could add or remove atoms at the chemical potentials given, as if from a reservoir, and the interface energy includes what that gained; had the two crystals been their only source, with pure elements left over or the alloy's proportions shifted, the same cells would give 1.40 J/m², or less if those elements reacted in turn"]}, "run_times": ["structure search with the learned potential PET-MAD, 4 runs (87 to 166 atoms): 632 to 931 s each on 16 vCPUs (AMD EPYC).", "r²SCAN relaxation in our DFT code, 2 runs (165 to 166 atoms): 138 to 245 s each on 16 vCPUs (AMD EPYC).", "r²SCAN single point in our DFT code (166 atoms): 2,294 s on 16 vCPUs (Intel Xeon).", "r²SCAN single point in our DFT code (165 atoms): 237 s on 16 vCPUs (AMD EPYC)."]}